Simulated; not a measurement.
{"formula": "CuAlCr4S8", "space_group": "F-43m", "property": "magnetocrystalline anisotropy and orbital moments", "method": {"name": "r²SCAN with spin–orbit coupling, in the projected form, by second variation, without the spins' canting", "program": "dft", "known_error": "On insulators with first-row d³ or high-spin d⁵ ions in our tests, it missed the measured anisotropy by up to 0.35 meV per magnetic atom. On eight of those in the DFT code, second variation missed by up to 0.13 meV, which was half of that crystal's measured value, and gave the wrong sign for one with a tiny anisotropy. r²SCAN has no unique form for spins that can tilt. On 60 random magnets with small cells, in the DFT code but with older PAW data and coarser k-meshes, the spin–orbit part in its multicollinear form, which we trust less, differed from the projected form's by a median of 21%, and had the other sign for 6."}, "notes": ["In the calculated order, spins are parallel out to 3.43 Å, and opposed in 2/3 of the Cr–Cr pairs at 3.60 Å. The real crystal's pattern can be another.", "The anisotropy is for 0 K, and includes the dipolar energy. We haven't tested the orbital moments against measurements.", "An element's sites are numbered as they come in the structure.", "The remaining notes are on the crystal's structure and ground state.", "r²SCAN can choose the wrong magnetic order, or give one to a crystal that really has none."], "caution": "Some of these results are doubtful; see the notes after them.", "structure": {"cell": {"a": 9.936}, "sites": [["Cu", "4a", 0, 0, 0], ["Al", "4c", 0.25, 0.25, 0.25], ["Cr", "16e", 0.6281, 0.6281, 0.6281], ["S", "16e", 0.3819, 0.3819, 0.3819], ["S", "16e", 0.8667, 0.8667, 0.8667]], "relaxed_in": "r²SCAN", "starting_structure": "a calculated one from the Materials Project"}, "values": {"anisotropy_constant_MJ_per_m3": -0.052, "anisotropy_energy_meV_per_magnetic_atom": -0.02, "easy_plane_at_right_angles_to": "c", "direction_is_clear_of_the_known_error": false, "orbital_moments_μB": {"spins along c": {"Cr": -0.016}, "spins along a": {"Cr": -0.016}}}, "ground_state": {"method": "r²SCAN", "program": "dft", "energy_above_hull_meV_per_atom": 0, "magnetic_order": "antiferromagnetic"}, "notes_on_the_results": {"notes": ["Spin–orbit coupling is added to the collinear state by second variation. In r²SCAN the spin moments within atomic spheres are Cr ±2.73, S2 ±0.08 μB. Without spin–orbit coupling, and on a rough k-mesh, the gap is about 1.3 eV.", "The spins come out lying in the plane at right angles to c. Along c they cost 0.0200 meV per magnetic atom more, so K = −0.052 MJ/m³. K is less than semilocal functionals usually miss by in an insulator, so which direction is easier isn't settled. The order has less symmetry than the crystal, and this is for the domain whose spins are reversed by the shortest step along [011] and kept by that along [110].", "In meV per magnetic atom, the energy along a less that along c is made of +0.0090 from spin–orbit coupling in second variation and −0.0290 from the dipolar fields between the atoms (without a sample's shape). Half the change in each element's spin–orbit energy is Cu +0.0001, Al +0.0000, Cr +0.0094, S −0.0005. That splits what two elements cause together equally between them, and would add up to the first part if second order were exact.", "Orbital moments are means over a site's atoms, projected on orthogonalised (Löwdin) atomic orbitals, in second variation, and positive where parallel to the atom's spin.", "The dipolar part is summed over the spin density of the run without spin–orbit coupling. It leaves out each atom's field on itself, taking an atom to be all the points that lie nearest to it. With touching spheres as the atoms, it would be −0.0291 meV per magnetic atom, in place of −0.0290.", "In its projected form, r²SCAN sees the spin density only along the direction that is being tested, so a tilt of the spins away from that direction has no exchange field. Symmetry lets the spins cant when they lie along some of these directions. The projected form leaves out the energy of that canting, which can exceed the whole anisotropy, and reverse its sign. Second variation in the multicollinear form, which includes canting but can also give an ion a false anisotropy, above all one of spin ½, would make the whole energy along a less that along c −0.0216 meV per magnetic atom, in place of −0.0200.", "The finest k-mesh has 256 points, with a smearing of 0.05 eV. The directions are compared by their free energies at that smearing. The PAW data and the cutoff, of 528 eV, are the defaults of the DFT code.", "The remaining notes are on the crystal's structure and ground state.", "Without a U, the gap in r²SCAN of a compound with moments on an open d shell can be several times too narrow."]}, "run_times": {"this_property": ["r²SCAN single point (28 atoms, 32 k-points, spin-polarised): 37 s on 8 vCPUs (Intel Xeon).", "NumPy and SciPy, dipolar sum over the spin density: 22 s on 8 vCPUs (Intel Xeon).", "r²SCAN single point with force-theorem magnetic anisotropy, continued from the converged state, 3 runs (28 atoms, 32 k-points, spin-polarised): from 62 s to 3.3 min (256-point k-mesh for the non-self-consistent bands) on 8 vCPUs (Intel Xeon), summing to 6.8 min.", "Together these used 62 vCPU-minutes."]}}